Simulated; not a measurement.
{"formula": "TlNbF6", "space_group": "R-3", "property": "effective masses", "method": {"name": "r²SCAN without spin–orbit coupling or phonons, as the bare bands' conductivity masses, averaged over each edge's carriers at 300 K", "program": "The DFT code and BoltzTraP2 26.3.1"}, "notes": ["A carrier's mass is the harmonic mean over directions.", "The distance to the next band is the least at one k-point, among the states within 0.1 eV of the edge.", "Spin–orbit coupling on its heavy atoms can change the masses markedly.", "Coordinates of k are in the reciprocal axes of the conventional cell.", "The remaining notes are on the crystal's structure and ground state.", "The gap of a halide in r²SCAN is typically 25 to 35% too narrow, by our tests."], "caution": "Some of these results are doubtful; see the notes after them.", "structure": {"cell": {"a": 5.557, "c": 17.285}, "sites": [["Tl", "3a", 0, 0, 0], ["Nb", "3b", 0, 0, 0.5], ["F", "18f", -0.039, 0.2572, 0.5643]], "relaxed_in": "r²SCAN", "starting_structure": "a calculated one, made by putting other elements into a structure from the Materials Project or the Crystallography Open Database and relaxing it with the learned potential PET-OMat"}, "values": {"electron_mass_mₑ": 12, "electron_masses_by_direction_mₑ": {"in the ab plane": 14, "along c": 9.7}, "electron_density_of_states_mass_mₑ": 17, "effective_density_of_conduction_states_at_300_K_per_cm3": 1.7e+21, "conduction_bottom_at": "zone-boundary point k = (0.5, 0, 0.5)", "distance_to_the_next_conduction_band_eV": 0.0, "hole_mass_mₑ": 2.1, "hole_masses_by_direction_mₑ": {"in the ab plane": 2.6, "along c": 1.5}, "hole_density_of_states_mass_mₑ": 4.3, "effective_density_of_valence_states_at_300_K_per_cm3": 2.2e+20, "valence_top_at": "zone-boundary point k = (0.5, 0, 0.5)", "distance_to_the_next_valence_band_eV": 1.62}, "ground_state": {"method": "r²SCAN", "program": "dft", "energy_above_hull_meV_per_atom": 27, "magnetic_order": "none"}, "notes_on_the_results": {"notes": ["The remaining notes are on the crystal's structure and ground state.", "The crystal's relaxation moved far from the starting structure.", "The crystal lies 27 meV per atom above another structure of this formula, one from our own calculations in space group R-3 too but with its atoms arranged differently."], "on_the_method": {"known_error": "We have no test on bands as narrow as its electrons', whose masses depend strongly on the functional, and whose real carriers often hop as small polarons, while in our tests the holes' masses of nine semiconductors were 13% off HSE06's."}}, "run_times": {"this_property": ["r²SCAN single point with band energies, 2 runs (8 atoms, 4×4×4 k-mesh): 13 s (bands at 74 k-points) and 13 s (bands at 70 k-points) on 4 vCPUs (Intel Xeon).", "r²SCAN single point with band energies, 3 runs (8 atoms, 4×4×4 k-mesh): from 5 s (bands at 270 k-points) to 8 s (bands at 320 k-points) on 16 vCPUs (Intel Xeon), summing to 21 s.", "BoltzTraP2, band interpolation and Boltzmann transport (8 atoms, 4 bands, 386 irreducible k-points): 6 s on 4 vCPUs (AMD EPYC).", "Together these used 7.7 vCPU-minutes."]}}